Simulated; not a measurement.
{"formula": "Li3TbY2S6", "space_group": "C2/m", "property": "relaxed structure and formation energy", "method": {"name": "r²SCAN", "program": "our DFT code", "known_error": "On compounds of trivalent lanthanides with 4f in the core in our tests, it missed measured volumes by 1.5% and five formation enthalpies by 0.1 eV per atom on average. Its competing phases and elements may have used any of our builds. Put on one zero, their energies agreed within 0.13 meV per atom in nine of ten, but about one magnetic run in fifty ended in another state."}, "notes": ["A learned potential took the relaxation's first steps, and DFT finished it. No distortion of lower symmetry was looked for, except any that an order of spins or orbitals brings, so the crystal may be unstable against one.", "The hull is built from a list of measured and predicted phases of these elements, in the same method. Most of those were relaxed by a learned potential and then loosely by DFT, which in a few left the potential's cell as it was.", "A label such as Li1 counts that element's sites, in the structure's order.", "The formation energy is relative to bcc Li, hcp Tb (taken without spin, though weak 5d moments would lower that metal by about 20 meV per atom in r²SCAN with 4f frozen), hcp Y (ferromagnetic in r²SCAN, unlike the real metal; the moments lower that metal by about 40 meV per Y atom) and orthorhombic S₈.", "Our list of phases has no other structure of this formula, so none was compared.", "Tb is calculated as trivalent, with its 4f electrons held in the core, so their moment and levels are left out. Its PAW file is pslibrary's, regenerated with an added f projector that was set by agreement with VASP.", "Holding 4f in the core leaves false steps in formation energy from one lanthanide to the next. The energy above the hull mostly cancels these steps. A frozen 4f shell overstates the lanthanides' contraction. In our r²SCAN tests against measured cells, insulators' volumes were typically 2% too large with Pr or Nd and 1 to 2% too small with Dy to Tm, against 0.5% too large with Y, La or Lu.", "The gap in r²SCAN is usually too narrow, but the 4f levels that are left out, above all Pr's and Tb's, can really lie inside a wide gap, and make the real one narrower still."], "structure": {"cell": {"a": 6.779, "b": 11.744, "c": 6.576, "beta": 110.09}, "sites": [["Li", "2a", 0, 0, 0], ["Li", "4g", 0, 0.3333, 0], ["Tb", "2d", 0, 0.5, 0.5], ["Y", "4h", 0, 0.1666, 0.5], ["S", "4i", 0.249, 0, 0.7501], ["S", "8j", 0.2496, 0.1672, 0.2502]], "relaxed_in": "r²SCAN", "before_relaxation": {"source": "a calculated one from the Alexandria database", "space_group": "C2/m", "cell": {"a": 6.793, "b": 11.767, "c": 6.58, "beta": 110.11}, "sites": [["Li", "2a", 0, 0, 0], ["Li", "4g", 0, 0.3325, 0], ["Tb", "2d", 0, 0.5, 0.5], ["Y", "4h", 0, 0.1666, 0.5], ["S", "4i", 0.2495, 0, 0.7512], ["S", "8j", 0.2493, 0.1671, 0.2489]]}}, "values": {"formation_energy_eV_per_atom": -2.121, "energy_above_hull_meV_per_atom": 0, "band_gap_eV": 2.34, "gap_is_direct": false, "least_direct_gap_eV": 2.82, "density_g_per_cm3": 3.71, "volume_Å3_per_atom": 20.49, "magnetic_order_without_4f_moments": "none", "dimensions_of_bonding": 3, "is_polar": false, "nearest_neighbours_Å": {"Li–S": 2.73, "Y–S": 2.73, "Tb–S": 2.74}, "neighbours": {"Li1": "6 S (2 at 2.73 and 4 at 2.74 Å) [LiS₆ octahedron]", "Li2": "6 S (2 at 2.73 and 4 at 2.74 Å) [LiS₆ octahedron]", "Tb": "6 S at 2.74 Å [TbS₆ octahedron]", "Y": "6 S at 2.73 Å [YS₆ octahedron]", "S1": "3 Li (1 at 2.73 and 2 at 2.74 Å), 2 Y at 2.73 Å and 1 Tb at 2.74 Å", "S2": "3 Li (1 at 2.73 and 2 at 2.74 Å), 2 Y at 2.73 Å and 1 Tb at 2.74 Å"}, "shortest_distances_of_other_pairs_Å": {"Li–Y": 3.83, "Li–Tb": 3.83, "Y–Y": 3.91, "Li–Li": 3.91, "Tb–Y": 3.91}, "lowest_mixture_of_other_formulas": [{"formula": "LiYS2", "space_group": "R-3m", "share_of_atoms": 0.667, "formation_energy_eV_per_atom": -2.123, "structure_is_from": "the Materials Project"}, {"formula": "LiTbS2", "space_group": "R-3m", "share_of_atoms": 0.333, "formation_energy_eV_per_atom": -2.118, "structure_is_from": "the Materials Project"}], "energy_above_that_mixture_meV_per_atom": 0}, "notes_on_the_results": {"notes": ["Through its 6 S, each Li shares edges with 6 Li, 2 Tb and 4 Y, and corners with 2 Tb and 4 Y. Through its 6 S, Tb shares edges with 6 Li and 6 Y, and corners with 6 Li. Through its 6 S, Y shares edges with 6 Li, 3 Tb and 3 Y, and corners with 6 Li.", "No moments survive from a start with parallel spins.", "The band gap is indirect, from a point near k = (0, 0.25, 0) to the zone-boundary point k = (0.5, 0.5, −0.5). The least direct gap lies at the zone-boundary point k = (0.5, 0.5, −0.5). Here k is in the reciprocal axes of the conventional cell."]}, "run_times": {"relaxation_and_ground_state": ["The learned potential PET-OMat, first guess at the structure, which DFT may not use (12 atoms): 8 s on 4 vCPUs (Intel Xeon).", "Our DFT code, r²SCAN single point, 2 runs (12 atoms): 14 s (36 k-points, spin-polarised) and 31 s (180 k-points) on 4 vCPUs (Intel Xeon).", "Our DFT code, r²SCAN relaxation (12 atoms, 36 k-points, 6 steps): 22 s on 4 vCPUs (Intel Xeon).", "Our DFT code, r²SCAN single point with band energies (12 atoms, 36 k-points, bands at 97 k-points): 4 s on 16 vCPUs (AMD EPYC).", "Our DFT code, r²SCAN single point with band energies, 3 runs (12 atoms, 36 k-points): from 13 s (bands at 17 k-points) to 21 s (bands at 44 k-points) on 4 vCPUs (Intel Xeon), summing to 52 s.", "Together these used 9.5 vCPU-minutes."]}}